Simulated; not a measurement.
{"formula": "RbNiF3", "space_group": "Pm-3m", "property": "refractive index and optical absorption", "method": {"name": "r²SCAN+U by independent particles, moved to HSE06's gap, without excitons, local fields, phonons or spin–orbit coupling", "program": "dft", "known_error": "We have no test on magnets, and in our tests on 54 other crystals with direct gaps over 1.2 eV, it missed the refractive index measured below the gap by 3% on average."}, "notes": ["In a magnet one shift for all transitions is crude, and those within an ion's own shell, which colour many such crystals, are missing.", "The onsets share the error of HSE06's gap. In our tests on 44 magnetic insulators of 3d metals, HSE06 missed the measured gap, mostly an edge of absorption, by 0.7 eV on average, and was usually too wide.", "The remaining notes are on the crystal's structure and ground state.", "In our tests on five chlorides and bromides, the gap in r²SCAN with a U was up to 1.5 eV too narrow. We have tested no fluoride, whose gap may be several eV too narrow.", "r²SCAN+U can choose the wrong magnetic order, or give one to a crystal that really has none."], "values": {"refractive_index_at_long_wavelengths": 1.55, "electronic_permittivity": 2.42, "refractive_index_at_589_nm": 1.57, "abbe_number": 70, "onset_of_direct_absorption_at_1_per_μm_eV": 6.7, "onset_above_band_gap_eV": 0.55, "onset_of_direct_absorption_at_10_per_μm_eV": 6.74, "direct_absorption_at_589_nm_per_μm": 0, "efficiency_of_an_ideal_solar_cell_0.5_μm_thick_by_direct_absorption_percent": 0.0}, "structure": {"cell": {"a": 4.078}, "sites": [["Rb", "1a", 0, 0, 0], ["Ni", "1b", 0.5, 0.5, 0.5], ["F", "3c", 0, 0.5, 0.5]], "relaxed_in": "r²SCAN+U (U = 2.4 eV on Ni)", "starting_structure": "a calculated one from the Materials Cloud three-dimensional crystals database, as copied in the data set Massive Atomic Diversity"}, "ground_state": {"method": "r²SCAN+U", "program": "dft", "energy_above_hull_meV_per_atom": 0, "magnetic_order": "antiferromagnetic"}, "notes_on_the_results": {"notes": ["Every transition is moved up by 1.11 eV, which makes the least direct gap 6.15 eV, as in HSE06. That is also its band gap, to within 0.02 eV.", "The transition across r²SCAN+U's least direct gap is forbidden or nearly so: its Kane energy 2|p|²/m is under 0.01 eV. The first transition at that point whose mean Kane energy is 1 eV or more lies 2.95 eV higher.", "Direct absorption that is under 1 per μm, but can still matter in a thick piece, begins at the least direct gap of 6.15 eV.", "Up to 13 eV, the mean ε₂, smoothed, has 5 peaks, of which the lowest in energy and the most prominent are 3.1 at 7.0 eV, 1.5 at 9.5 eV, 1.2 at 11.1 eV and 1.5 at 12.3 eV."]}, "run_times": {"this_property": ["HSE06 single point with band energies (10 atoms, 4×4×4 k-mesh, bands at 1 k-point, spin-polarised): 19 s on 16 vCPUs (AMD EPYC).", "r²SCAN+U single point with independent-particle optics, 2 runs (10 atoms, 7×7×7 k-mesh, spin-polarised): 18 s (1 k-point for the optics, 30 empty bands) and 2.2 min (40 empty bands) on 4 vCPUs (AMD EPYC).", "Together these used 15 vCPU-minutes."]}}